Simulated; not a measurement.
{"conductor": "Cu (fcc)", "grain_boundary": "asymmetric 52.2° boundary (3 -4 0)/(2 -11 10) (Σ75)", "guest": "N", "series": ["One N atom in each repeat of the asymmetric 52.2° boundary (3 -4 0)/(2 -11 10) (Σ75) of Cu (fcc)"], "method_of_the_energies": "Plane-wave PAW DFT in our DFT code, at 0 K, without vibrations or spin–orbit coupling. The periodic cell has 251 atoms, and two boundaries about 15 Å apart, which an inversion makes alike. r²SCAN relaxed its atoms (to 0.015 eV/Å, on a coarser mesh, and without the program's test for saddles) and its third vector. The energies are single points on a mesh of 20 k-points in the whole zone, in a single layer along the normal, with a Gaussian smearing of 0.15 eV extrapolated to none, and with the search for lower electronic states on. Those in PBEsol and RPBE are on r²SCAN's structures, scaled evenly to each method's own bulk volume. The plane waves fade out smoothly around 540 eV in r²SCAN, 510 eV in PBEsol and 510 eV in RPBE. The segregation energy is the cost of moving the guest to the boundary from the perfect crystal, so a negative one favours the boundary. In the perfect crystal the guest has the lowest of 3 forms that r²SCAN relaxed, in holes that a learned potential proposed or in an atom's place. That cell is fixed, and has 144 sites and 78 k-points. Any of the host's atoms that are gained or lost count at the bulk's energy. The clean boundary has the same cutoffs and k-points.", "method_of_the_resistance": "Landauer transmission at zero bias between two semi-infinite perfect crystals, from plane-wave PAW DFT in our DFT code, in r²SCAN, PBEsol and LAK (the meta-GGA of Lebeda, Aschebrock and Kümmel), all on one structure. The junction's potential comes from a slab of 379 atoms, with about 15 Å or more of each crystal, k-points that span 38 Å or more, a Gaussian smearing of 0.1 eV and no search for lower electronic states. Each crystal's potential comes from a bulk run of its own. The plane waves fade out smoothly around 540 eV in r²SCAN, 510 eV in PBEsol and 570 eV in LAK. The conductance per area, G, is averaged over the electrons' energies at 300 K, with the atoms at rest, and is summed over 62 inequivalent k-points in r²SCAN, on a fixed mesh of 12×10. With G₁ and G₂ the perfect crystals' ballistic conductances, the specific resistance is 1/G − (1/G₁ + 1/G₂)/2, a formula that takes the arriving electrons' directions to be randomised. 1 fΩ m² is 10⁻¹⁵ Ω m². The junction is one boundary of the periodic cell, cut midway to the next on each side, and not relaxed again. The program's second, refined self-consistent run was left out.", "structure_found_by": "The clean boundary is the lowest that r²SCAN relaxed after a search on learned potentials. The learned potential PET-MAD relaxed one N atom in each of 176 of the boundary's holes, which gave 90 unlike sites that lie within 4 Å of its plane and beside a disturbed atom. This series takes that potential's three lowest, and others spread evenly over its ranks. This one was number 12 from the lowest, and r²SCAN relaxed it, with no annealing. The guests repeat with the cell.", "tests": "For three lone O and C atoms at such boundaries in Ru and Cu, finer meshes at the boundary changed the segregation energy by at most 0.025 eV (2.5%). A finer sum over k-points, with 15 Å of each crystal in place of 11, changed the added resistance by at most 3% of itself. Thicker grains weren't tested with a guest. Without one, grains about 1.7 times as thick changed the resistance by 7% in MoSi2, by 4% in Cu and by under 2% in seven other conductors. On 15 ordered grain boundaries in 11 conductors, 25 Å of each crystal in the slab changed the resistance by at most 0.5%. As a second code, SIESTA with TBtrans repeated 21 of our smaller general boundaries and faults in PBEsol, on the same structures and by the same formula. Of those, 9 had guests, and all were drawn at random. Our DFT code's whole resistance differed from SIESTA's by a median 0.9%, and by at most 19%.", "lab_check": "We found no usable measurement of what a known amount of an impurity adds to a boundary's resistance. On elemental metals' clean boundaries this method missed its lab check, as in earlier studies, since real polycrystals resisted up to several times as much. These energies haven't been compared with measurements.", "geometry": {"chosen": "At random, from the boundaries with unlike planes on the two sides that fit a small periodic cell, are turned by over 15° and lie over 10° from a symmetric one, leaving out those near Σ3 to Σ11. It stands for a general boundary, but isn't a draw from a real film's.", "lower grain": {"plane": "(3 -4 0)", "along_x": "[4 3 1]"}, "upper grain": {"plane": "(2 -11 10)", "along_x": "[5 0 -1]"}, "disorientation_deg": 52.2, "that_smallest_equivalent_rotation's_axis_from_the_boundary's_normal_deg": 90, "sigma": 75, "largest_strain_of_either_grain_in_the_plane_percent": 0.0, "r²SCAN_lattice_constants_A": [3.576, 3.576, 3.576]}, "guests_per_nm2": 1.04, "segregation_energy_eV": {"r²SCAN": -0.65, "PBEsol": -0.63, "RPBE": -0.49}, "resistance": {"r²SCAN": {"specific_resistance_fOhm_m2": 0.341, "conductance_per_fOhm_m2": 0.8353, "perfect_crystal's_ballistic_conductance_per_fOhm_m2": 1.17, "percent_of_channels_reflected": 28.5, "percent_that_must_reflect_for_want_of_a_channel_at_the_same_wavevector_of_this_cell": 3.0, "change_in_the_resistance_on_every_other_k_point_percent": -0.2}, "PBEsol": {"specific_resistance_fOhm_m2": 0.337, "conductance_per_fOhm_m2": 0.8389, "perfect_crystal's_ballistic_conductance_per_fOhm_m2": 1.17, "percent_of_channels_reflected": 28.2, "percent_that_must_reflect_for_want_of_a_channel_at_the_same_wavevector_of_this_cell": 3.0, "change_in_the_resistance_on_every_other_k_point_percent": -0.2}, "LAK": {"specific_resistance_fOhm_m2": 0.35, "conductance_per_fOhm_m2": 0.8279, "perfect_crystal's_ballistic_conductance_per_fOhm_m2": 1.17, "percent_of_channels_reflected": 29.0, "percent_that_must_reflect_for_want_of_a_channel_at_the_same_wavevector_of_this_cell": 3.0, "change_in_the_resistance_on_every_other_k_point_percent": -0.4}}, "its_range_across_methods_as_percent_of_their_mean": 4.0, "resistivity_that_one_such_boundary_across_a_line_every_10_nm_would_add_uOhm_cm": {"r²SCAN": 3.41, "PBEsol": 3.37, "LAK": 3.5}, "the_clean_boundary": {"r²SCAN_energy_J_m2": 0.93, "specific_resistance_fOhm_m2": {"r²SCAN": 0.196, "PBEsol": 0.195, "LAK": 0.202}}, "added_resistance": {"fOhm_m2": {"r²SCAN": 0.145, "PBEsol": 0.141, "LAK": 0.149}, "as_percent_of_the_clean": {"r²SCAN": 74.1, "PBEsol": 72.5, "LAK": 73.7}, "agreement": "Every method has the resistance rise.", "fOhm_m2_on_every_other_k_point": {"r²SCAN": 0.142, "PBEsol": 0.138, "LAK": 0.145}}, "the_boundary": {"about": "In r²SCAN, against the perfect crystal with as many atoms. An atom is disturbed if its dozen or so nearest neighbours lie, as a root mean square, over 0.25 Å from their places on either side. Those counts, the distances and the holes are of the host's atoms alone. A guest's neighbours reach to 1.25 times its shortest bond to another element, allowing for the atoms' sizes.", "guests": [{"height_over_the_boundary's_plane_A": 0.2, "neighbours_A": [["Cu", 1.94], ["Cu", 1.94], ["Cu", 1.95], ["Cu", 1.97], ["Cu", 1.98], ["Cu", 2.01]], "Voronoi_volume_A3": 7.9, "Bader_charge_e": -1.23}], "the_guest_in_the_bulk": {"sort": "an added atom", "neighbours_A": [["Cu", 1.91], ["Cu", 1.91], ["Cu", 1.91], ["Cu", 1.91], ["Cu", 1.92], ["Cu", 1.92]], "Voronoi_volume_A3": 7.0, "Bader_charge_e": -1.26}, "farthest_that_a_host_atom_moved_A": 0.37, "with_the_guests": {"repeat's_area_A2": 95.9, "excess_volume_A3_per_A2": 0.29, "disturbed_atoms_per_nm2": 38.6, "thickness_of_their_layer_A": 6.0, "change_in_pairs_within_3.05_A_per_nm2": {"Cu–Cu": -15.6}, "shortest_distances_A": {"Cu–Cu": {"here": 2.31, "in_the_bulk": 2.53}}, "roomiest_hole's_distance_to_its_atoms_A": {"here": 2.02, "in_the_bulk": 1.79}}, "clean": {"repeat's_area_A2": 95.9, "excess_volume_A3_per_A2": 0.21, "disturbed_atoms_per_nm2": 38.6, "thickness_of_their_layer_A": 5.9, "change_in_pairs_within_3.05_A_per_nm2": {"Cu–Cu": -10.4}, "shortest_distances_A": {"Cu–Cu": {"here": 2.29, "in_the_bulk": 2.53}}, "roomiest_hole's_distance_to_its_atoms_A": {"here": 2.0, "in_the_bulk": 1.79}}}, "structure": {"repeat_in_the_plane_A": [[9.1162, 0.0, 0.0], [2.1037, 10.5187, 0.0]], "lower_crystal": {"fills_the_heights_below_A": -0.179, "vectors_A": [[0.7012, 3.5062, 0.0], [-8.415, 3.5062, 0.0], [-2.4544, 0.4909, 0.3576]], "atoms_A": [["Cu", 9.817, 3.506, 0.0]]}, "atoms_between_A": [["Cu", 0.696, 3.503, -0.009], ["Cu", 0.0, 0.0, 0.0], ["Cu", 1.408, 7.015, 0.009], ["Cu", 8.063, 7.504, 0.354], ["Cu", 6.656, 0.488, 0.374], ["Cu", 7.363, 3.998, 0.373], ["Cu", 5.61, 7.996, 0.705], ["Cu", 4.201, 0.978, 0.716], ["Cu", 4.91, 4.49, 0.715], ["Cu", 2.45, 4.983, 1.05], ["Cu", 1.746, 1.467, 1.062], ["Cu", 3.154, 8.487, 1.062], ["Cu", 9.811, 8.976, 1.434], ["Cu", 8.4, 1.957, 1.44], ["Cu", 9.118, 5.481, 1.444], ["Cu", 5.953, 2.454, 1.792], ["Cu", 7.353, 9.459, 1.793], ["Cu", 6.664, 5.968, 1.798], ["Cu", 4.206, 6.457, 2.122], ["Cu", 4.893, 9.949, 2.138], ["Cu", 3.502, 2.945, 2.148], ["Cu", 1.034, 3.435, 2.464], ["Cu", 2.435, 10.437, 2.491], ["Cu", 1.753, 6.957, 2.514], ["Cu", 8.414, 7.445, 2.859], ["Cu", 7.716, 3.947, 2.872], ["Cu", 6.986, 0.399, 2.891], ["Cu", 4.538, 0.895, 3.205], ["Cu", 5.949, 7.924, 3.209], ["Cu", 5.263, 4.435, 3.227], ["Cu", 2.794, 4.926, 3.522], ["Cu", 2.087, 1.382, 3.551], ["Cu", 3.492, 8.409, 3.578], ["Cu", 8.723, 1.867, 3.926], ["Cu", 10.151, 8.901, 3.951], ["Cu", 9.485, 5.437, 3.953], ["Cu", 6.298, 2.393, 4.262], ["Cu", 7.029, 5.939, 4.322], ["Cu", 7.677, 9.356, 4.329], ["Cu", 4.539, 6.4, 4.613], ["Cu", 5.227, 9.851, 4.653], ["Cu", 3.866, 2.874, 4.654], ["Cu", 1.367, 3.344, 4.882], ["Cu", 2.76, 10.358, 4.974], ["Cu", 2.112, 6.919, 5.082], ["Cu", 8.089, 3.904, 5.348], ["Cu", 8.782, 7.384, 5.385], ["Cu", 7.281, 0.273, 5.443], ["Cu", 4.86, 0.818, 5.65], ["Cu", 5.662, 4.428, 5.738], ["Cu", 6.227, 7.848, 5.764], ["Cu", 3.114, 4.809, 5.941], ["Cu", 2.467, 1.285, 6.024], ["Cu", 3.812, 8.371, 6.151], ["Cu", 9.031, 1.752, 6.404], ["Cu", 9.886, 5.381, 6.477], ["Cu", 10.429, 8.872, 6.521], ["Cu", 6.658, 2.312, 6.658], ["Cu", 7.412, 6.01, 6.855], ["Cu", 7.963, 9.115, 6.976], ["Cu", 4.638, 6.278, 7.084], ["Cu", 1.676, 3.171, 7.217], ["Cu", 4.356, 3.006, 7.241], ["Cu", 5.52, 9.836, 7.26], ["Cu", 3.09, 10.33, 7.403], ["Cu", 2.357, 7.068, 7.762], ["Cu", 8.397, 3.672, 7.785], ["Cu", 5.304, 0.696, 7.956], ["Cu", 7.735, 0.28, 8.162], ["Cu", 6.053, 7.749, 8.334], ["Cu", 2.906, 4.777, 8.358], ["Cu", 5.954, 4.782, 8.472], ["Cu", 2.992, 1.501, 8.51], ["N", 7.843, 5.348, 8.626], ["Cu", 9.441, 8.198, 8.741], ["Cu", 9.764, 5.618, 8.994], ["Cu", 6.519, 2.457, 9.025], ["Cu", 3.821, 8.723, 9.135], ["Cu", 1.034, 3.125, 9.468], ["Cu", 1.11, 0.65, 9.559], ["Cu", 4.233, 6.307, 9.565], ["Cu", 7.383, 9.326, 9.676], ["Cu", 4.374, 3.569, 9.829], ["Cu", 7.627, 6.75, 9.948], ["Cu", 4.782, 1.191, 10.155], ["Cu", 7.93, 4.177, 10.258], ["Cu", 10.687, 9.664, 10.295], ["Cu", 2.026, 7.209, 10.342], ["Cu", 8.291, 1.707, 10.423], ["Cu", 2.375, 4.755, 10.753], ["Cu", 5.129, 10.229, 10.772], ["Cu", 5.582, 7.818, 10.874], ["Cu", 2.665, 2.188, 10.966], ["Cu", 5.827, 5.236, 11.129], ["Cu", 8.999, 8.24, 11.34], ["Cu", 6.604, 0.236, 11.37], ["Cu", 6.202, 2.76, 11.436], ["Cu", 9.372, 5.762, 11.581], ["Cu", 3.409, 8.764, 11.78], ["Cu", 9.687, 3.269, 11.87], ["Cu", 0.908, 0.739, 11.95], ["Cu", 3.78, 6.305, 12.046], ["Cu", 6.927, 9.328, 12.307], ["Cu", 4.087, 3.786, 12.319], ["Cu", 7.256, 6.793, 12.476], ["Cu", 4.441, 1.287, 12.489], ["Cu", 7.601, 4.312, 12.75], ["Cu", 10.409, 9.779, 12.848], ["Cu", 1.66, 7.306, 12.918], ["Cu", 7.95, 1.794, 12.918], ["Cu", 1.989, 4.82, 13.216], ["Cu", 4.801, 10.314, 13.343], ["Cu", 5.176, 7.84, 13.4], ["Cu", 2.325, 2.317, 13.418], ["Cu", 5.507, 5.335, 13.651], ["Cu", 8.659, 8.331, 13.87], ["Cu", 6.214, 0.322, 13.882], ["Cu", 5.848, 2.838, 13.892], ["Cu", 9.007, 5.847, 14.094], ["Cu", 3.062, 8.851, 14.339], ["Cu", 9.342, 3.345, 14.351], ["Cu", 0.587, 0.839, 14.408], ["Cu", 3.41, 6.36, 14.545], ["Cu", 3.738, 3.867, 14.813], ["Cu", 6.562, 9.379, 14.844], ["Cu", 4.091, 1.371, 14.921], ["Cu", 6.91, 6.873, 15.001]], "upper_crystal": {"fills_the_heights_above_A": 15.128, "vectors_A": [[9.1162, 0.0, 0.0], [2.1037, 10.5187, 0.0], [0.3506, -2.5011, 0.1192]], "atoms_A": [["Cu", 6.905, 6.874, 15.069]]}}, "run_times": ["relaxations of the guest in the boundary's holes, on the learned potential PET-MAD (251 atoms): 822 s on 32 vCPUs (Intel Xeon).", "r²SCAN relaxation of the boundary with its guest, in our DFT code (251 atoms): 15 s on one H100.", "r²SCAN single points of the grains' perfect crystals, in our DFT code, 2 runs (1 atoms): 8 to 14 s each on one H200.", "r²SCAN relaxation of the clean boundary, in our DFT code (249 atoms): 11 s on one H200.", "relaxations of the guest in the perfect crystal's holes, on the learned potential PET-MAD (145 atoms): 113 s on 32 vCPUs (AMD EPYC).", "r²SCAN relaxation of the guest in the perfect crystal, in our DFT code, 3 runs (144 to 145 atoms): 12 to 23 s each on one H200.", "r²SCAN single point of the perfect supercell, in our DFT code (144 atoms): 45 s on 16 vCPUs (AMD EPYC).", "r²SCAN single point of the guest in the perfect crystal, in our DFT code (145 atoms): 91 s on one H200.", "r²SCAN single point of the perfect supercell, in our DFT code (144 atoms): 127 s on one H200.", "PBEsol relaxation of the bulk, in our DFT code (1 atoms): 6 s on 16 vCPUs (AMD EPYC).", "PBEsol single point of the guest in the perfect crystal, in our DFT code (145 atoms): 57 s on one H200.", "PBEsol single point of the perfect supercell, in our DFT code (144 atoms): 35 s on one H200.", "RPBE relaxation of the bulk, in our DFT code (1 atoms): 6 s on 16 vCPUs (AMD EPYC).", "RPBE single point of the guest in the perfect crystal, in our DFT code (145 atoms): 77 s on one H200.", "RPBE single point of the perfect supercell, in our DFT code (144 atoms): 41 s on one H200.", "r²SCAN single point of the bicrystal with its guests, in our DFT code (251 atoms): 106 s on one H100.", "PBEsol single point of the bicrystal with its guests, in our DFT code (251 atoms): 46 s on one H100.", "PBEsol single points of the grains' perfect crystals, in our DFT code (1 atoms): 14 s on one H200.", "RPBE single point of the bicrystal with its guests, in our DFT code (251 atoms): 49 s on one H100.", "RPBE single points of the grains' perfect crystals, in our DFT code (1 atoms): 12 s on one H200.", "r²SCAN single point of the bicrystal, in our DFT code (249 atoms): 128 s on one H200.", "PBEsol single point of the bicrystal, in our DFT code (249 atoms): 43 s on one H200.", "RPBE single point of the bicrystal, in our DFT code (249 atoms): 45 s on one H200.", "r²SCAN transmission in our DFT code (379 atoms): 275 s on one H100.", "PBEsol transmission in our DFT code (379 atoms): 251 s on one H100.", "LAK transmission in our DFT code (379 atoms): 299 s on one H100.", "r²SCAN transmission in our DFT code (378 atoms): 236 s on one H200.", "PBEsol transmission in our DFT code (378 atoms): 226 s on one H200.", "LAK transmission in our DFT code (378 atoms): 264 s on one H200.", "r²SCAN relaxation of the boundary with its guests taken out again, in our DFT code (249 atoms): 18 s on one H100."]}